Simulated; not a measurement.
{"formula": "Cs3SrCd2Cl9", "space_group": "P-3m1", "property": "relaxed structure and formation energy", "method": {"name": "r²SCAN+rVV10", "program": "dft"}, "notes": ["A learned potential took the relaxation's first steps, and DFT finished it. No distortion of lower symmetry was looked for, except any that an order of spins or orbitals brings, so the crystal may be unstable against one.", "The hull is built from a list of measured and predicted phases of these elements, in the same method. Most of those were relaxed by a learned potential and then loosely by DFT, which in a few left the potential's cell as it was.", "A label such as Cs1 counts that element's sites, in the structure's order.", "The formation energy is relative to bcc Cs, fcc Sr (ferromagnetic in r²SCAN+rVV10, unlike the real metal; the moments lower that metal by about 8 meV per Sr atom), hcp Cd and Cl₂ molecules.", "Our list of phases has no other structure of this formula, so none was compared.", "The gap of a halide in r²SCAN+rVV10 is typically 25 to 35% too narrow, by our tests."], "structure": {"cell": {"a": 7.548, "c": 9.287}, "sites": [["Cs", "1a", 0, 0, 0], ["Cs", "2d", "1/3", "2/3", 0.3265], ["Sr", "1b", 0, 0, 0.5], ["Cd", "2d", "1/3", "2/3", 0.8428], ["Cl", "3e", 0.5, 0, 0], ["Cl", "6i", 0.1731, 0.8269, 0.6779]], "relaxed_in": "r²SCAN+rVV10", "before_relaxation": {"source": "a calculated one from the Alexandria database", "space_group": "P-3m1", "cell": {"a": 7.693, "c": 9.488}, "sites": [["Cs", "1a", 0, 0, 0], ["Cs", "2d", "1/3", "2/3", 0.3229], ["Sr", "1b", 0, 0, 0.5], ["Cd", "2d", "1/3", "2/3", 0.8405], ["Cl", "3e", 0.5, 0, 0], ["Cl", "6i", 0.1724, 0.8276, 0.6778]]}}, "values": {"formation_energy_eV_per_atom": -2.136, "energy_above_hull_meV_per_atom": 13, "cohesive_energy_eV_per_atom": 3.39, "band_gap_eV": 3.88, "gap_is_direct": false, "least_direct_gap_eV": 3.89, "density_g_per_cm3": 3.73, "volume_Å3_per_atom": 30.55, "magnetic_order": "none", "dimensions_of_bonding": 3, "is_polar": false, "nearest_neighbours_Å": {"Cd–Cl": 2.6, "Sr–Cl": 2.8, "Cs–Cl": 3.73}, "neighbours": {"Cs1": "12 Cl (6 at 3.75 and 6 at 3.77 Å) [CsCl₁₂ cuboctahedron]", "Cs2": "12 Cl (3 at 3.73, 6 at 3.78 and 3 at 3.88 Å) [CsCl₁₂ cuboctahedron]", "Sr": "6 Cl at 2.80 Å [SrCl₆ octahedron]", "Cd": "6 Cl (3 at 2.60 and 3 at 2.62 Å) [CdCl₆ octahedron]", "Cl1": "2 Cd at 2.62 Å (180° apart) and 4 Cs (2 at 3.73 and 2 at 3.77 Å)", "Cl2": "1 Cd at 2.60 Å, 1 Sr at 2.80 Å and 4 Cs (1 at 3.75, 2 at 3.78 and 1 at 3.88 Å)"}, "lowest_mixture_of_other_formulas": [{"formula": "Cs4Cd3Cl10", "space_group": "I4/mmm", "share_of_atoms": 0.567, "formation_energy_eV_per_atom": -1.925, "structure_is_from": "Alexandria"}, {"formula": "CsSr2Cl5", "space_group": "P2_1/c", "share_of_atoms": 0.267, "formation_energy_eV_per_atom": -2.806, "structure_is_by_analogy": true}, {"formula": "CsCdCl3", "space_group": "P6_3/mmc", "share_of_atoms": 0.167, "formation_energy_eV_per_atom": -1.864, "structure_is_from": "the Materials Project"}], "energy_above_that_mixture_meV_per_atom": 13}, "notes_on_the_results": {"notes": ["Through its 6 Cl, Sr shares corners with 6 Cd. Through its 6 Cl, Cd shares corners with 3 Sr and 3 Cd (Cd–Cl–Cd 180°). That count leaves out Cs.", "No moments survive from a start with parallel spins.", "The band gap is indirect, from L to Γ. The least direct gap lies at Γ."], "on_the_method": {"known_error": "On compounds with a large volume per atom in our tests, it missed measured formation enthalpies by 0.06 eV per atom and volumes by 1.7% on average. Its competing phases and elements may have used any of our builds. Put on one zero, their energies agreed within 0.13 meV per atom in nine of ten, but about one magnetic run in fifty ended in another state."}}, "run_times": {"relaxation_and_ground_state": ["The learned potential PET-MAD, first guess at the structure, which DFT may not use (15 atoms): 13 s on 4 vCPUs (AMD EPYC).", "r²SCAN+rVV10 single point, 2 runs (15 atoms): 17 s (100 k-points) and 30 s (18 k-points, spin-polarised) on 4 vCPUs (Intel Xeon).", "r²SCAN+rVV10 relaxation (15 atoms, 18 k-points, 5 steps): 22 s on 4 vCPUs (Intel Xeon).", "r²SCAN+rVV10 single point with band energies (15 atoms, 18 k-points, bands at 25 k-points): 7 s on 16 vCPUs (Intel Xeon).", "r²SCAN+rVV10 single point with band energies (15 atoms, 18 k-points, bands at 11 k-points): 19 s on 4 vCPUs (Intel Xeon).", "Together these used 8.6 vCPU-minutes."]}}